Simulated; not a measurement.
{"formula": "NbV5(PO4)6", "space_group": "P1", "property": "relaxed structure and formation energy", "method": {"name": "r²SCAN+U (U = 1 eV on V)", "program": "dft", "known_error": "On oxides and halides with a U in our tests, it missed measured formation enthalpies by 0.03 eV per atom and volumes by 1% on average. Its competing phases and elements may have used any of our builds. Put on one zero, their energies agreed within 0.13 meV per atom in nine of ten, but about one magnetic run in fifty ended in another state."}, "notes": ["A learned potential took the relaxation's first steps, and DFT finished it. No distortion of lower symmetry was looked for, except any that an order of spins or orbitals brings, so the crystal may be unstable against one.", "The hull is built from a list of measured and predicted phases of these elements, in the same method. Most of those were relaxed by a learned potential and then loosely by DFT, which in a few left the potential's cell as it was.", "The energies of the metals with a U, and of O₂, F₂ and Cl₂, each have a shift that is fitted to measured formation enthalpies.", "A label such as V1 counts that element's sites, in the structure's order.", "The formation energy is relative to bcc Nb, V's fitted energy, black P (measured enthalpies usually start from red P or else from white P, which lies higher) and O₂'s fitted energy.", "In our tests on oxides, the gap in r²SCAN with a U missed measured ones by 0.5 eV on average, and was about as often too wide as too narrow.", "r²SCAN+U can choose the wrong magnetic order, or give one to a crystal that really has none.", "With a U, an order of the d orbitals can distort a crystal far more than it really does."], "caution": "Some of these results are doubtful; see the notes after them.", "structure": {"cell": {"a": 8.506, "b": 8.519, "c": 8.565, "alpha": 60.5, "beta": 60.68, "gamma": 60.69}, "sites": [["Nb", "1a", 0, 0, 0], ["V", "1a", 0.1444, 0.1447, 0.1454], ["V", "1a", 0.2839, 0.2876, 0.2855], ["V", "1a", 0.5007, 0.5034, 0.5041], ["V", "1a", 0.6437, 0.6443, 0.645], ["V", "1a", 0.7849, 0.7817, 0.785], ["P", "1a", 0.1023, 0.6807, 0.3968], ["P", "1a", 0.1865, 0.5944, 0.8907], ["P", "1a", 0.3977, 0.1036, 0.6822], ["P", "1a", 0.5931, 0.8906, 0.1877], ["P", "1a", 0.6807, 0.3965, 0.1041], ["P", "1a", 0.8901, 0.1865, 0.5951], ["O", "1a", 0.0304, 0.6409, 0.8234], ["O", "1a", 0.0523, 0.2046, 0.4032], ["O", "1a", 0.0811, 0.8826, 0.2336], ["O", "1a", 0.1333, 0.7571, 0.963], ["O", "1a", 0.1442, 0.533, 0.3202], ["O", "1a", 0.2005, 0.4022, 0.0517], ["O", "1a", 0.2347, 0.0792, 0.8842], ["O", "1a", 0.2588, 0.6492, 0.4557], ["O", "1a", 0.3234, 0.1468, 0.5339], ["O", "1a", 0.3805, 0.5928, 0.7354], ["O", "1a", 0.4004, 0.0526, 0.2064], ["O", "1a", 0.455, 0.2598, 0.6552], ["O", "1a", 0.5309, 0.3244, 0.1415], ["O", "1a", 0.555, 0.9061, 0.7005], ["O", "1a", 0.5893, 0.7329, 0.3823], ["O", "1a", 0.6378, 0.828, 0.0314], ["O", "1a", 0.6516, 0.451, 0.2605], ["O", "1a", 0.6998, 0.5539, 0.9066], ["O", "1a", 0.7332, 0.3809, 0.5918], ["O", "1a", 0.7566, 0.9616, 0.1375], ["O", "1a", 0.8278, 0.0286, 0.6381], ["O", "1a", 0.8835, 0.2338, 0.0784], ["O", "1a", 0.9061, 0.6969, 0.5525], ["O", "1a", 0.9615, 0.1341, 0.7581]], "relaxed_in": "r²SCAN+U (U = 1 eV on V)", "before_relaxation": {"source": "a calculated one from the Materials Project", "space_group": "R3", "cell": {"a": 8.724, "c": 21.116}, "sites": [["Nb", "3a", 0, 0, 0], ["V", "3a", 0, 0, 0.145], ["V", "3a", 0, 0, 0.2873], ["V", "3a", 0, 0, 0.5002], ["V", "3a", 0, 0, 0.6447], ["V", "3a", 0, 0, 0.7863], ["P", "9b", 0, 0.2981, 0.8915], ["P", "9b", 0.0047, 0.7112, 0.3937], ["O", "9b", 0.0035, 0.8036, 0.4545], ["O", "9b", 0.0086, 0.1945, 0.9521], ["O", "9b", 0.0146, 0.8313, 0.066], ["O", "9b", 0.0187, 0.1856, 0.569], ["O", "9b", 0.1381, 0.467, 0.5], ["O", "9b", 0.1398, 0.6724, 0.0003], ["O", "9b", 0.1662, 0.4842, 0.887], ["O", "9b", 0.1666, 0.6832, 0.3869]]}}, "values": {"formation_energy_eV_per_atom": -2.572, "energy_above_hull_meV_per_atom": 20, "band_gap_eV": 1.01, "gap_is_direct": true, "least_direct_gap_eV": 1.01, "density_g_per_cm3": 3.42, "volume_Å3_per_atom": 12.36, "magnetic_order": "ferrimagnetic", "kind_of_order_is_decided_in_this_method": false, "net_moment_μB_per_formula_unit": 2.0, "dimensions_of_bonding": 3, "is_polar": true, "nearest_neighbours_Å": {"P–O": 1.49, "Nb–O": 1.91, "V–O": 1.92}, "neighbours": {"Nb": "6 O at 1.91 to 2.05 Å [NbO₆ octahedron, angles 80 to 96°]", "V1 and V4": "6 O at 2.14 to 2.24 Å", "V2, V3 and V5": "6 O at 1.92 to 2.07 Å [VO₆ octahedron, angles 79 to 97°]", "P1, P2, P3, P4, P5 and P6": "4 O at 1.49 to 1.59 Å", "O1, O5, O8, O9, O12, O13, O16, O17 and O21": "1 P at 1.49 to 1.51 Å and 1 V at 1.92 to 1.98 Å (P–O–V 151 to 157°)", "O2, O6, O10, O11, O14, O15, O18, O19 and O23": "1 P at 1.53 to 1.55 Å and 2 V at 2.01 to 2.20 Å", "O3, O7 and O22": "1 P at 1.59 Å, 1 Nb at 2.03 to 2.05 Å and 1 V at 2.23 to 2.24 Å", "O4, O20 and O24": "1 P at 1.57 Å and 1 Nb at 1.91 to 1.92 Å (P–O–Nb 156 to 158°)"}, "shortest_distances_of_other_pairs_Å": {"V–V": 2.9, "Nb–V": 3.01}, "lowest_mixture_of_other_formulas": [{"formula": "VPO4", "space_group": "Cmcm", "share_of_atoms": 0.833, "formation_energy_eV_per_atom": -2.574, "structure_is_from": "the Materials Project"}, {"formula": "NbO(PO4)", "space_group": "P2_1/c", "share_of_atoms": 0.156, "formation_energy_eV_per_atom": -2.8, "structure_is_from": "the Materials Project"}, {"formula": "NbP", "space_group": "I4_1md", "share_of_atoms": 0.011, "formation_energy_eV_per_atom": -1.107, "structure_is_from": "the Materials Project"}], "energy_above_that_mixture_meV_per_atom": 20}, "notes_on_the_results": {"notes": ["The crystal's structure is within 0.1 Å of space group R3.", "The crystal's relaxation began in space group R3 with 36 atoms in the primitive cell, and didn't keep that symmetry.", "Through its 6 O, Nb shares a face with 1 V, and corners with 6 P. Through its 6 O, V1 shares faces with 1 Nb and 1 V, and corners with 6 P. Through their 6 O, V2, V3 and V5 each share a face with 1 V, and corners with 6 P. Through its 6 O, V4 shares faces with 2 V, and corners with 6 P. Through its 4 O, each P shares corners with 1 Nb and 5 V.", "No other structure of this formula was found to lie lower.", "The magnetic order is undecided, since the lowest states are too close to rank with confidence.", "Occupations of the d shells' natural orbitals, out of 1 for each spin, with U = 1 eV on V: V1, majority 0.99 × 2, 0.93, 0.12 × 2 and minority 0.10 × 2, 0.03, 0.02 × 2; V2, majority 0.99, 0.98, 0.23, 0.20, 0.14 and minority 0.20, 0.19, 0.10, 0.07 × 2; V3, majority 0.99 × 2, 0.23, 0.20, 0.13 and minority 0.20, 0.18, 0.10, 0.07 × 2; V4, majority 0.99 × 2, 0.96, 0.12, 0.11 and minority 0.10 × 2, 0.04, 0.03, 0.02. Other sites are left out.", "The electrons with a U may settle in several states, and this is the lowest that a search found in this cell. The orbitals with a U have less symmetry than the starting structure, and the atoms were free to follow.", "The band gap is direct, at the zone-boundary point k = (0.5, 0.5, 0). Both edges of the gap belong to the minority spin. Here k is in the reciprocal axes of the conventional cell."]}, "run_times": {"relaxation_and_ground_state": ["The learned potential PET-OMat, first guess at the structure, which DFT may not use (36 atoms): 15 s on 4 vCPUs (AMD EPYC).", "r²SCAN+U single point (36 atoms, 3×3×3 k-mesh, spin-polarised): 40 s on 16 vCPUs (AMD EPYC).", "r²SCAN+U search for the lowest filling of the orbitals, 3 runs (36 atoms, spin-polarised, light settings): from 94 s (8 k-points) to 27 min (9 k-points) on 4 vCPUs, summing to 41 min.", "r²SCAN+U single point, 57 runs: from 21 s (36 atoms, 3×3×3 k-mesh, spin-polarised, light settings) to 3.5 min (36 atoms, 192 k-points, spin-polarised) on 16 vCPUs (AMD EPYC), summing to 66 min.", "r²SCAN+U relaxation, 9 runs (spin-polarised): from 2.3 min (72 atoms, 24 k-points, 7 steps) to 6.0 min (36 atoms, 48 k-points, 11 steps) on 16 vCPUs (AMD EPYC), summing to 30 min.", "r²SCAN+U single point with band energies, 2 runs (36 atoms, 120 k-points, spin-polarised): 2.4 min (bands at 38 k-points) and 3.6 min (bands at 122 k-points) on 16 vCPUs (AMD EPYC).", "Together these used 30 vCPU-hours."]}}